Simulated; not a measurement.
{"formula": "SrPd5In7", "space_group": "Imm2", "property": "optical response and colour of a metal", "method": {"name": "r²SCAN", "program": "dft", "known_error": "In our tests on 21 metals, its reflectance near 633 nm missed the measured one by 4 percentage points in the median, but by 19 to 28 in copper, TiN and AuAl₂, and in an earlier test by 38 in VN."}, "notes": ["The spectrum is that of independent particles, without local fields or spin–orbit coupling. The free electrons' damping isn't calculated, but taken as 0.1 eV. The transitions between bands are smeared by 0.1 eV, and their lifetimes, which would smooth peaks and dips, are left out.", "A reflectance is a flat surface's at normal incidence, and the colour is that of its mirror reflection in daylight. They and ε are means over polarisations. The film is free-standing and has that mean ε, and the sunlight is AM1.5G. The sphere is far smaller than the wavelength, and a value for a range is a mean over photon energy.", "The lowest plasmon is taken as the first energy at which ε₁ rises through zero with an ε₂ under 2, or under 5 if that zero is sharp. The strongest peak of energy loss can lie far higher. Over 8 eV ε₁ often grazes zero, so the plasmon can be many eV wide, and another zero could have counted. Its energy hasn't been tested against measurement."], "values": {"unscreened_plasma_energy_of_free_electrons_eV": 3.74, "least_unscreened_plasma_energy_over_polarisations_eV": 3.29, "polarisation_of_plasmon_and_onset": "along c", "lowest_plasmon_eV": 11.67, "interband_onset_eV": null, "reflectance_percent": {"450 nm": 52, "550 nm": 58, "633 nm": 63, "650 nm": 65}, "permittivity_at_633_nm": {"ε1": -8.8, "ε2": 15}, "interband_ε2": {"0.5 eV": 101, "0.75 eV": 74, "1 eV": 48, "1.25 eV": 30, "1.5 eV": 24, "2 eV": 15, "3 eV": 10, "5 eV": 6.1}, "plasmonic_quality_−ε1/ε2_at_633_nm": 0.59, "colour_CIELAB": {"L*": 81, "a*": 1, "b*": 6, "C*": 6}, "sunlight_absorbed_by_an_opaque_piece_percent": 34, "daylight_through_a_10_nm_film_percent": 30, "width_of_hyperbolic_range_eV": 0.0, "absorption_of_a_small_sphere_in_water_um2_per_um3": {"400 to 700 nm": 20, "700 to 1350 nm": 4.2}, "mean_interband_ε2_from_800_to_2500_nm": 52}, "structure": {"cell": {"a": 5.744, "b": 9.719, "c": 9.419}, "sites": [["Sr", "2a", 0, 0, 0], ["Pd", "2b", 0, 0.5, 0.2706], ["Pd", "8e", 0.2463, 0.2609, 0.7478], ["In", "2a", 0, 0, 0.3539], ["In", "2a", 0, 0, 0.6626], ["In", "2b", 0, 0.5, 0.7356], ["In", "4d", 0, 0.3013, 0.4862], ["In", "4d", 0, 0.3433, 0.0188]], "relaxed_in": "r²SCAN", "starting_structure": "a calculated one from the Alexandria database"}, "ground_state": {"method": "r²SCAN", "program": "dft", "energy_above_hull_meV_per_atom": 64, "magnetic_order": "none"}, "notes_on_the_results": {"notes": ["The free electrons' plasma energy is 3.74 eV (3.6 along a, 3.3 along b and 4.3 along c). The plasmon is given for light polarised along c, where the crystal conducts best. With the transitions between bands, the lowest plasmon lies at 11.67 eV, where that polarisation's ε₁ rises through zero and ε₂, with the free electrons' part, is 0.97.", "For light polarised along c, the ε₂ of the transitions between bands is already over 1 at 0.3 eV, the lowest energy that is looked at, so no onset is given. A clear window, in which it stays under 1 just above the plasmon, is looked for only where the plasmon lies under 5 eV.", "At 633 nm, by axis, ε is −5.2 + 16i along a, −8.4 + 15i along b and −13 + 14i along c. Depending on the polarisation, it reflects 57% along a, 62% along b and 70% along c, a contrast of 13 points.", "The absorption of a small sphere of it in water has no strong, clear peak between 0.5 and 5 eV, but rises to 83 μm² per μm³ by 5 eV. The sphere's plasmon needs ε₁ near −3.5 and a small ε₂."]}, "run_times": {"this_property": ["r²SCAN single point with independent-particle optics (13 atoms, 256 k-points, 128-point k-mesh for the optics, 203 bands, k·p interpolation between the k-points): 2.7 min on 4 vCPUs (AMD EPYC)."]}}